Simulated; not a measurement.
{"material": "amorphous Zn₀.₈B₀.₂O₁.₁ on Si", "family": "amorphous insulators on silicon, germanium and other cubic channels", "design": {"channel": "Si", "host": "Zn", "guest": "B", "share": 0.2, "nitrogen": 0}, "what": "one periodic stack of amorphous Zn₀.₈B₀.₂O₁.₁ and Si(001), with two interfaces", "formula": "Zn56B14O93Si88", "method": "A stack is periodic, with two abrupt interfaces on Si(001), and has no native oxide, interlayer, hydrogen or fixed charge. The insulator has just enough extra anions to take the electrons of the faces' cut bonds. The insulator was melted and quenched between the faces by the learned potential PET-MAD, with every mass set to 25 u, under restraints that keep the channel whole, its back bonds free of anions, the anions apart and the film unpolarised. Then r²SCAN relaxed it for up to about eight steps at one k-point, with the channel's inner planes held, and lined up the two sides by the potentials at their atoms. The insulator's edges are medians over 6 cells of the glass alone, which PET-MAD quenched and r²SCAN relaxed. They are from PBE0 with 1/ε∞ of exact exchange, in one snapshot of PET-MAD's zero-point and 300 K vibrations. The channel's edges are HSE06's at r²SCAN's lattice, with the valence edge raised as spin–orbit coupling raises r²SCAN's. The code is our DFT code, but for the channel's lattice and spin–orbit shift and the glass's ε∞, which are VASP's.", "check_against_measurements": {"summary": "This method failed its check, against internal photoemission from one group on 12 channels and photoemission from seven groups on silicon. Between channels, a change in the insulator's conduction edge over the channel's valence edge was 0.68 eV off (root mean square), where 0.5 was allowed and predicting no change gives 0.70. A change of insulator was 0.69 eV off for electrons, against 0.64, and 0.87 for holes, against 0.92. Without silica, both were about twice as far off as predicting no change. Against internal photoemission, the conduction edges of insulators other than silica lay 0.5 eV too low on silicon, on average, and 0.5 eV too high on germanium. Barriers for holes were 0.7 eV too high on average, and Al₂O₃'s and HfO₂'s on silicon 0.9 to 2.3 eV too high. Nine of the alloy channels weren't compared, SiGe among them. The channel's gap, which the barrier for electrons subtracts, is unchecked, as are the density, the permittivity and the bonds.", "properties": {}}, "caveats": ["The potential feels no long-range field, and it sets where the ions near the interface end up, and so the interface's dipole. Melting eight pairs again in r²SCAN moved their mean barriers by up to 0.7 eV, and the standard errors leave that out.", "A stack has a gap if r²SCAN gives it over 0.3 eV at its one k-point. The others are averaged in, and the mean is unsound if they are the majority.", "By our own rule, a cell is partly crystallised if its cations' strongest Bragg peak is over half a perfect crystal's. Glassy ones have 0.15 to 0.4 of it, and some lie between.", "The hybrid's gaps of these glasses can miss those of real films by about 2 eV either way. Silica's is 9.9 eV against a measured 8.9 (Afanas'ev and Stesmans, 2000)."], "this_stack": {"electron_barrier_ev": -0.186, "hole_barrier_ev": 3.273, "r2scan_gap_at_one_k_point_ev": 0.401}, "mean_of_all_stacks": {"electron_barrier_ev": null, "hole_barrier_ev": null, "percent_with_a_gap": 40.0}, "partly_crystallised": false, "strongest_bragg_peak_of_the_cations": 0.147, "mean_atom_of_the_channel_faces": {"bonds_to_insulator_anions": 2.062, "bonds_to_insulator_cations": 0.0, "bonds_along_the_face": 0.0, "share_with_under_four_bonds": 0.0}, "largest_force_left_ev_angstrom": 0.158, "quench_ps": 15.3, "structure_from_learned_potential": {"lattice_angstrom": [[10.88, 0.0, 0.0], [0.0, 10.88, 0.0], [0.0, 0.0, 32.463]], "sites_fractional": [["Si", 0.9771, 0.9808, 0.4254], ["Si", 0.2716, 0.2796, 0.4153], ["Si", 0.0159, 0.5254, 0.4205], ["Si", 0.2331, 0.7246, 0.4229], ["Si", 0.5277, 0.0211, 0.4168], ["Si", 0.7335, 0.2254, 0.4159], ["Si", 0.4948, 0.4706, 0.4202], ["Si", 0.7668, 0.7762, 0.4315], ["Si", 0.123, 0.3832, 0.3766], ["Si", 0.377, 0.126, 0.3778], ["Si", 0.1283, 0.8776, 0.3829], ["Si", 0.3813, 0.6222, 0.3811], ["Si", 0.6286, 0.3701, 0.3749], ["Si", 0.8777, 0.116, 0.3775], ["Si", 0.6318, 0.8689, 0.3784], ["Si", 0.8707, 0.6337, 0.3795], ["Si", 0.0003, 0.2492, 0.3365], ["Si", 0.2491, 0.9992, 0.3374], ["Si", 0.002, 0.7532, 0.3374], ["Si", 0.2534, 0.5042, 0.3356], ["Si", 0.4995, 0.2486, 0.3342], ["Si", 0.7508, 0.9963, 0.3349], ["Si", 0.5007, 0.7488, 0.337], ["Si", 0.7537, 0.5037, 0.3361], ["Si", 0.125, 0.125, 0.2932], ["Si", 0.375, 0.375, 0.2932], ["Si", 0.125, 0.625, 0.2932], ["Si", 0.375, 0.875, 0.2932], ["Si", 0.625, 0.125, 0.2932], ["Si", 0.875, 0.375, 0.2932], ["Si", 0.625, 0.625, 0.2932], ["Si", 0.875, 0.875, 0.2932], ["Si", 0.0, 0.0, 0.2514], ["Si", 0.25, 0.25, 0.2514], ["Si", 0.0, 0.5, 0.2514], ["Si", 0.25, 0.75, 0.2514], ["Si", 0.5, 0.0, 0.2514], ["Si", 0.75, 0.25, 0.2514], ["Si", 0.5, 0.5, 0.2514], ["Si", 0.75, 0.75, 0.2514], ["Si", 0.125, 0.375, 0.2095], ["Si", 0.375, 0.125, 0.2095], ["Si", 0.125, 0.875, 0.2095], ["Si", 0.375, 0.625, 0.2095], ["Si", 0.625, 0.375, 0.2095], ["Si", 0.875, 0.125, 0.2095], ["Si", 0.625, 0.875, 0.2095], ["Si", 0.875, 0.625, 0.2095], ["Si", 0.0, 0.25, 0.1676], ["Si", 0.25, 0.0, 0.1676], ["Si", 0.0, 0.75, 0.1676], ["Si", 0.25, 0.5, 0.1676], ["Si", 0.5, 0.25, 0.1676], ["Si", 0.75, 0.0, 0.1676], ["Si", 0.5, 0.75, 0.1676], ["Si", 0.75, 0.5, 0.1676], ["Si", 0.125, 0.125, 0.1257], ["Si", 0.375, 0.375, 0.1257], ["Si", 0.125, 0.625, 0.1257], ["Si", 0.375, 0.875, 0.1257], ["Si", 0.625, 0.125, 0.1257], ["Si", 0.875, 0.375, 0.1257], ["Si", 0.625, 0.625, 0.1257], ["Si", 0.875, 0.875, 0.1257], ["Si", 0.001, 0.0011, 0.0827], ["Si", 0.2519, 0.2507, 0.0816], ["Si", 0.0023, 0.5, 0.0848], ["Si", 0.2487, 0.7528, 0.0845], ["Si", 0.4997, 0.0013, 0.0832], ["Si", 0.7478, 0.2516, 0.083], ["Si", 0.4986, 0.4997, 0.0829], ["Si", 0.7498, 0.7524, 0.0841], ["Si", 0.1318, 0.3852, 0.0407], ["Si", 0.3786, 0.1264, 0.0385], ["Si", 0.1328, 0.8819, 0.041], ["Si", 0.3693, 0.6253, 0.0429], ["Si", 0.6292, 0.385, 0.0397], ["Si", 0.8728, 0.1228, 0.0411], ["Si", 0.627, 0.8758, 0.0418], ["Si", 0.8802, 0.6305, 0.0448], ["Si", 0.9791, 0.2787, 0.0063], ["Si", 0.2822, 0.9747, 0.9958], ["Si", 0.0151, 0.7431, 0.0035], ["Si", 0.2235, 0.5397, 0.9959], ["Si", 0.5279, 0.2355, 0.9997], ["Si", 0.7292, 0.0159, 0.9972], ["Si", 0.4888, 0.7562, 0.0035], ["Si", 0.7788, 0.4977, 0.9994], ["O", 0.4135, 0.0802, 0.5723], ["O", 0.0926, 0.7335, 0.6324], ["O", 0.8222, 0.3994, 0.6309], ["Zn", 0.5807, 0.699, 0.7835], ["Zn", 0.5926, 0.6376, 0.4954], ["O", 0.1275, 0.621, 0.433], ["Zn", 0.065, 0.165, 0.5812], ["Zn", 0.4566, 0.2264, 0.7108], ["Zn", 0.5044, 0.1663, 0.6167], ["O", 0.2592, 0.6049, 0.7206], ["O", 0.5724, 0.5474, 0.6602], ["B", 0.5819, 0.6358, 0.6902], ["O", 0.4134, 0.6501, 0.7934], ["Zn", 0.82, 0.4222, 0.9145], ["O", 0.014, 0.5179, 0.788], ["O", 0.8446, 0.2459, 0.9218], ["O", 0.8103, 0.9889, 0.7123], ["Zn", 0.7043, 0.8349, 0.7257], ["Zn", 0.4667, 0.4928, 0.6155], ["O", 0.9301, 0.1236, 0.6181], ["O", 0.7483, 0.9685, 0.9496], ["Zn", 0.2661, 0.3696, 0.8548], ["O", 0.9619, 0.5547, 0.5482], ["O", 0.982, 0.2505, 0.7058], ["O", 0.5669, 0.6011, 0.7306], ["Zn", 0.7688, 0.5969, 0.8545], ["O", 0.5669, 0.9036, 0.9141], ["B", 0.3933, 0.9785, 0.7577], ["O", 0.2437, 0.261, 0.8993], ["O", 0.6317, 0.2532, 0.6959], ["Zn", 0.0904, 0.6315, 0.8292], ["O", 0.9861, 0.0441, 0.4715], ["O", 0.5233, 0.7906, 0.5056], ["O", 0.059, 0.7377, 0.8807], ["Zn", 0.7074, 0.0986, 0.6819], ["O", 0.2529, 0.194, 0.5391], ["Zn", 0.0175, 0.1162, 0.6682], ["O", 0.7237, 0.1581, 0.7798], ["O", 0.2543, 0.2737, 0.8043], ["Zn", 0.6394, 0.2267, 0.9151], ["B", 0.5634, 0.8752, 0.4794], ["Zn", 0.0563, 0.4308, 0.5153], ["Zn", 0.0626, 0.9142, 0.53], ["O", 0.1216, 0.9839, 0.5821], ["O", 0.4846, 0.9572, 0.4605], ["O", 0.2199, 0.5386, 0.856], ["Zn", 0.9615, 0.3861, 0.8289], ["Zn", 0.6069, 0.3105, 0.5466], ["O", 0.4551, 0.2507, 0.5258], ["Zn", 0.0167, 0.9055, 0.6224], ["Zn", 0.4095, 0.5282, 0.7454], ["Zn", 0.3936, 0.8822, 0.923], ["O", 0.8774, 0.7843, 0.7105], ["O", 0.4378, 0.4403, 0.8785], ["B", 0.6131, 0.6731, 0.573], ["B", 0.7817, 0.7736, 0.6108], ["O", 0.6854, 0.0733, 0.888], ["O", 0.1844, 0.2587, 0.6207], ["Zn", 0.6381, 0.7166, 0.9187], ["O", 0.6514, 0.8711, 0.7808], ["Zn", 0.0206, 0.6548, 0.5888], ["O", 0.6328, 0.1306, 0.9886], ["O", 0.7552, 0.6609, 0.7989], ["O", 0.3796, 0.3772, 0.435], ["Zn", 0.2739, 0.7427, 0.7608], ["O", 0.7925, 0.2835, 0.457], ["O", 0.8793, 0.3849, 0.9947], ["Zn", 0.7813, 0.0516, 0.5963], ["O", 0.9913, 0.0884, 0.9089], ["Zn", 0.1757, 0.1015, 0.9058], ["O", 0.3162, 0.9027, 0.7356], ["O", 0.0599, 0.1311, 0.7607], ["O", 0.9623, 0.4758, 0.4648], ["Zn", 0.546, 0.8726, 0.6371], ["B", 0.3746, 0.1689, 0.5456], ["O", 0.4144, 0.9659, 0.799], ["Zn", 0.2354, 0.3827, 0.5848], ["O", 0.5919, 0.5881, 0.8718], ["O", 0.3867, 0.8626, 0.9876], ["Zn", 0.1298, 0.1338, 0.4955], ["O", 0.2882, 0.7579, 0.4685], ["O", 0.2909, 0.5344, 0.6138], ["O", 0.1645, 0.3181, 0.739], ["O", 0.2719, 0.5121, 0.9493], ["O", 0.2373, 0.4678, 0.5324], ["O", 0.2119, 0.2452, 0.4593], ["O", 0.7635, 0.6583, 0.4658], ["O", 0.539, 0.6857, 0.9643], ["O", 0.6257, 0.1287, 0.4299], ["Zn", 0.8501, 0.2294, 0.5141], ["O", 0.9122, 0.8353, 0.5317], ["Zn", 0.0542, 0.8845, 0.8423], ["B", 0.2694, 0.3117, 0.7651], ["B", 0.2611, 0.8338, 0.5014], ["O", 0.02, 0.2571, 0.53], ["Zn", 0.8467, 0.5562, 0.7653], ["B", 0.9043, 0.9061, 0.7012], ["O", 0.6987, 0.6201, 0.5476], ["O", 0.9402, 0.8104, 0.9682], ["O", 0.4662, 0.065, 0.7373], ["O", 0.264, 0.002, 0.9467], ["O", 0.0416, 0.5326, 0.6839], ["O", 0.8986, 0.9628, 0.8258], ["Zn", 0.3929, 0.6142, 0.852], ["Zn", 0.8605, 0.1033, 0.8669], ["O", 0.1174, 0.6439, 0.9843], ["O", 0.9598, 0.2161, 0.8296], ["O", 0.5712, 0.4953, 0.463], ["O", 0.626, 0.0416, 0.6331], ["Zn", 0.7344, 0.2945, 0.7453], ["O", 0.1646, 0.7821, 0.8049], ["Zn", 0.3194, 0.342, 0.4982], ["O", 0.0108, 0.9406, 0.6835], ["O", 0.7561, 0.3829, 0.5309], ["B", 0.0672, 0.2308, 0.7359], ["O", 0.5566, 0.3382, 0.6044], ["O", 0.379, 0.3504, 0.7485], ["Zn", 0.3544, 0.3613, 0.93], ["O", 0.4961, 0.6294, 0.5748], ["O", 0.2746, 0.7906, 0.5417], ["Zn", 0.7729, 0.4556, 0.4732], ["O", 0.7728, 0.7647, 0.8817], ["O", 0.0304, 0.2228, 0.963], ["Zn", 0.2039, 0.6071, 0.6606], ["Zn", 0.8904, 0.097, 0.7827], ["B", 0.664, 0.9806, 0.9167], ["O", 0.8078, 0.437, 0.7268], ["O", 0.8341, 0.8841, 0.617], ["Zn", 0.8092, 0.9606, 0.5065], ["B", 0.5612, 0.4655, 0.8801], ["Zn", 0.1295, 0.1454, 0.8179], ["O", 0.8936, 0.8572, 0.4351], ["O", 0.3353, 0.7656, 0.8836], ["Zn", 0.9465, 0.6759, 0.6698], ["Zn", 0.3002, 0.8787, 0.8359], ["O", 0.6074, 0.7599, 0.6824], ["O", 0.2047, 0.9447, 0.4962], ["Zn", 0.9189, 0.7701, 0.9139], ["O", 0.6512, 0.3817, 0.8876], ["O", 0.4964, 0.2776, 0.9526], ["Zn", 0.1121, 0.5102, 0.7382], ["O", 0.6906, 0.8806, 0.4682], ["O", 0.3773, 0.2264, 0.6567], ["O", 0.372, 0.885, 0.6345], ["Zn", 0.3161, 0.6271, 0.5582], ["O", 0.7599, 0.5457, 0.9528], ["B", 0.9526, 0.1859, 0.9314], ["Zn", 0.2022, 0.6453, 0.9062], ["Zn", 0.6645, 0.385, 0.6546], ["Zn", 0.5932, 0.0409, 0.7836], ["Zn", 0.8592, 0.6762, 0.5175], ["Zn", 0.2929, 0.9548, 0.6799], ["Zn", 0.9205, 0.4014, 0.6785], ["B", 0.256, 0.1977, 0.6493], ["O", 0.7606, 0.0954, 0.5393], ["Zn", 0.2984, 0.937, 0.5829], ["O", 0.9033, 0.4962, 0.8686], ["O", 0.8424, 0.6661, 0.6182], ["O", 0.1812, 0.0113, 0.8517], ["O", 0.201, 0.1051, 0.6713], ["Zn", 0.7762, 0.8356, 0.824], ["O", 0.6553, 0.7705, 0.598], ["Zn", 0.8158, 0.4772, 0.5791]]}, "structure_after_r2scan": {"lattice_angstrom": [[10.88, 0.0, 0.0], [0.0, 10.88, 0.0], [0.0, 0.0, 32.463]], "sites_fractional": [["Si", 0.9765, 0.9707, 0.4241], ["Si", 0.2675, 0.2768, 0.4143], ["Si", 0.0166, 0.5246, 0.4179], ["Si", 0.2316, 0.7248, 0.421], ["Si", 0.5268, 0.0215, 0.4169], ["Si", 0.7332, 0.2228, 0.4146], ["Si", 0.4911, 0.4692, 0.4188], ["Si", 0.7608, 0.767, 0.4276], ["Si", 0.1215, 0.3804, 0.3759], ["Si", 0.3752, 0.124, 0.3783], ["Si", 0.1277, 0.8749, 0.3813], ["Si", 0.3808, 0.6225, 0.3807], ["Si", 0.6279, 0.3692, 0.3746], ["Si", 0.8781, 0.112, 0.3779], ["Si", 0.6278, 0.8699, 0.3782], ["Si", 0.8695, 0.6315, 0.3786], ["Si", 0.9986, 0.2467, 0.3361], ["Si", 0.2487, 0.999, 0.3366], ["Si", 0.0005, 0.7516, 0.3363], ["Si", 0.2525, 0.5032, 0.3353], ["Si", 0.4978, 0.2472, 0.3342], ["Si", 0.75, 0.9949, 0.3348], ["Si", 0.4999, 0.7489, 0.3363], ["Si", 0.7523, 0.5023, 0.3354], ["Si", 0.125, 0.125, 0.2932], ["Si", 0.375, 0.375, 0.2932], ["Si", 0.125, 0.625, 0.2932], ["Si", 0.375, 0.875, 0.2932], ["Si", 0.625, 0.125, 0.2932], ["Si", 0.875, 0.375, 0.2932], ["Si", 0.625, 0.625, 0.2932], ["Si", 0.875, 0.875, 0.2932], ["Si", 0.0, 0.0, 0.2514], ["Si", 0.25, 0.25, 0.2514], ["Si", 0.0, 0.5, 0.2514], ["Si", 0.25, 0.75, 0.2514], ["Si", 0.5, 0.0, 0.2514], ["Si", 0.75, 0.25, 0.2514], ["Si", 0.5, 0.5, 0.2514], ["Si", 0.75, 0.75, 0.2514], ["Si", 0.125, 0.375, 0.2095], ["Si", 0.375, 0.125, 0.2095], ["Si", 0.125, 0.875, 0.2095], ["Si", 0.375, 0.625, 0.2095], ["Si", 0.625, 0.375, 0.2095], ["Si", 0.875, 0.125, 0.2095], ["Si", 0.625, 0.875, 0.2095], ["Si", 0.875, 0.625, 0.2095], ["Si", 0.0, 0.25, 0.1676], ["Si", 0.25, 0.0, 0.1676], ["Si", 0.0, 0.75, 0.1676], ["Si", 0.25, 0.5, 0.1676], ["Si", 0.5, 0.25, 0.1676], ["Si", 0.75, 0.0, 0.1676], ["Si", 0.5, 0.75, 0.1676], ["Si", 0.75, 0.5, 0.1676], ["Si", 0.125, 0.125, 0.1257], ["Si", 0.375, 0.375, 0.1257], ["Si", 0.125, 0.625, 0.1257], ["Si", 0.375, 0.875, 0.1257], ["Si", 0.625, 0.125, 0.1257], ["Si", 0.875, 0.375, 0.1257], ["Si", 0.625, 0.625, 0.1257], ["Si", 0.875, 0.875, 0.1257], ["Si", 0.9988, 0.0026, 0.0824], ["Si", 0.2502, 0.2517, 0.0817], ["Si", 0.0005, 0.5009, 0.0846], ["Si", 0.2473, 0.7531, 0.0844], ["Si", 0.4986, 0.0011, 0.0832], ["Si", 0.7466, 0.2515, 0.0825], ["Si", 0.4971, 0.5, 0.0828], ["Si", 0.7489, 0.753, 0.0841], ["Si", 0.1279, 0.3839, 0.0401], ["Si", 0.3745, 0.1251, 0.0388], ["Si", 0.1289, 0.8814, 0.041], ["Si", 0.365, 0.6233, 0.0426], ["Si", 0.6259, 0.3842, 0.0392], ["Si", 0.8694, 0.122, 0.0394], ["Si", 0.6237, 0.8742, 0.0412], ["Si", 0.8777, 0.6306, 0.0443], ["Si", 0.9744, 0.2801, 0.0051], ["Si", 0.2769, 0.9739, 0.9964], ["Si", 0.0123, 0.7432, 0.0031], ["Si", 0.2179, 0.5382, 0.9958], ["Si", 0.522, 0.2343, 0.0002], ["Si", 0.7213, 0.0152, 0.9964], ["Si", 0.4827, 0.7554, 0.0035], ["Si", 0.7749, 0.4984, 0.9995], ["O", 0.4038, 0.0819, 0.5665], ["O", 0.0584, 0.728, 0.6275], ["O", 0.7957, 0.3873, 0.6289], ["Zn", 0.5565, 0.6914, 0.784], ["Zn", 0.595, 0.6381, 0.4961], ["O", 0.1233, 0.6243, 0.432], ["Zn", 0.0271, 0.1572, 0.5819], ["Zn", 0.4298, 0.2191, 0.7082], ["Zn", 0.4796, 0.1637, 0.6144], ["O", 0.2306, 0.5996, 0.7189], ["O", 0.5413, 0.5412, 0.66], ["B", 0.5507, 0.6325, 0.6889], ["O", 0.3886, 0.6432, 0.7931], ["Zn", 0.8069, 0.4209, 0.9155], ["O", 0.9891, 0.5119, 0.787], ["O", 0.8319, 0.2444, 0.9214], ["O", 0.7764, 0.975, 0.7074], ["Zn", 0.6715, 0.8258, 0.7236], ["Zn", 0.4231, 0.4898, 0.6185], ["O", 0.9, 0.1039, 0.6199], ["O", 0.7324, 0.9609, 0.9489], ["Zn", 0.2467, 0.3643, 0.8548], ["O", 0.9476, 0.5389, 0.5465], ["O", 0.9538, 0.2438, 0.7061], ["O", 0.5393, 0.6003, 0.7298], ["Zn", 0.7519, 0.591, 0.8543], ["O", 0.5518, 0.8993, 0.9114], ["B", 0.3683, 0.9705, 0.7558], ["O", 0.235, 0.2507, 0.8977], ["O", 0.6052, 0.2447, 0.6931], ["Zn", 0.0661, 0.6229, 0.8298], ["O", 0.9954, 0.0257, 0.4713], ["O", 0.5168, 0.7883, 0.506], ["O", 0.0376, 0.7297, 0.8807], ["Zn", 0.6835, 0.0929, 0.6774], ["O", 0.2452, 0.2101, 0.54], ["Zn", 0.9883, 0.1054, 0.6702], ["O", 0.7019, 0.1474, 0.777], ["O", 0.2296, 0.2714, 0.8029], ["Zn", 0.6272, 0.2236, 0.9167], ["B", 0.5597, 0.8709, 0.4793], ["Zn", 0.0421, 0.4149, 0.5155], ["Zn", 0.0625, 0.9145, 0.5243], ["O", 0.098, 0.9835, 0.5786], ["O", 0.4845, 0.9567, 0.4605], ["O", 0.1979, 0.5321, 0.8564], ["Zn", 0.9408, 0.3788, 0.8282], ["Zn", 0.5825, 0.3526, 0.5486], ["O", 0.4476, 0.2626, 0.5239], ["Zn", 0.9927, 0.9048, 0.6198], ["Zn", 0.3817, 0.525, 0.7446], ["Zn", 0.3802, 0.8729, 0.9234], ["O", 0.8423, 0.77, 0.7055], ["O", 0.4219, 0.4349, 0.8769], ["B", 0.5654, 0.6534, 0.575], ["B", 0.752, 0.757, 0.6046], ["O", 0.6707, 0.0711, 0.8883], ["O", 0.1514, 0.2487, 0.6199], ["Zn", 0.6217, 0.7139, 0.9171], ["O", 0.6279, 0.8626, 0.7797], ["Zn", 0.9846, 0.6825, 0.577], ["O", 0.6275, 0.1321, 0.9861], ["O", 0.7322, 0.653, 0.7982], ["O", 0.3745, 0.3768, 0.4332], ["Zn", 0.2447, 0.7368, 0.7592], ["O", 0.796, 0.2823, 0.4552], ["O", 0.8769, 0.3879, 0.9922], ["Zn", 0.7544, 0.0359, 0.5922], ["O", 0.9774, 0.0864, 0.9088], ["Zn", 0.1622, 0.0938, 0.9064], ["O", 0.2915, 0.895, 0.7334], ["O", 0.0375, 0.1251, 0.7602], ["O", 0.9598, 0.486, 0.464], ["Zn", 0.5213, 0.866, 0.6322], ["B", 0.3676, 0.1796, 0.5431], ["O", 0.3893, 0.9583, 0.7971], ["Zn", 0.2109, 0.3637, 0.5802], ["O", 0.575, 0.5836, 0.8707], ["O", 0.382, 0.8634, 0.9876], ["Zn", 0.1271, 0.1357, 0.4957], ["O", 0.2819, 0.7627, 0.4667], ["O", 0.2491, 0.5169, 0.6121], ["O", 0.1384, 0.313, 0.7376], ["O", 0.2615, 0.5054, 0.9488], ["O", 0.2187, 0.4661, 0.5291], ["O", 0.2064, 0.2458, 0.4586], ["O", 0.7556, 0.6492, 0.4639], ["O", 0.5239, 0.6853, 0.9627], ["O", 0.6251, 0.1285, 0.4301], ["Zn", 0.8296, 0.2159, 0.5127], ["O", 0.9368, 0.7921, 0.5262], ["Zn", 0.0336, 0.8767, 0.8432], ["B", 0.244, 0.3074, 0.7635], ["B", 0.2575, 0.8363, 0.5003], ["O", 0.0049, 0.2438, 0.5291], ["Zn", 0.8213, 0.5483, 0.7638], ["B", 0.8709, 0.8921, 0.6974], ["O", 0.6329, 0.5722, 0.5521], ["O", 0.9376, 0.811, 0.9676], ["O", 0.4411, 0.0574, 0.7353], ["O", 0.2527, 0.9974, 0.9471], ["O", 0.0093, 0.5278, 0.6831], ["O", 0.8785, 0.9555, 0.8254], ["Zn", 0.3705, 0.6071, 0.8521], ["Zn", 0.8441, 0.0945, 0.8683], ["O", 0.1146, 0.6448, 0.9825], ["O", 0.9386, 0.209, 0.8294], ["O", 0.5622, 0.4936, 0.4629], ["O", 0.6032, 0.0363, 0.6284], ["Zn", 0.7094, 0.284, 0.7426], ["O", 0.141, 0.7741, 0.8046], ["Zn", 0.3145, 0.3528, 0.4951], ["O", 0.9797, 0.9277, 0.6816], ["O", 0.7447, 0.3709, 0.5295], ["B", 0.042, 0.2253, 0.7356], ["O", 0.5213, 0.3409, 0.6048], ["O", 0.3532, 0.3452, 0.7462], ["Zn", 0.3407, 0.354, 0.9298], ["O", 0.4445, 0.6381, 0.5818], ["O", 0.2511, 0.7857, 0.54], ["Zn", 0.7475, 0.445, 0.4725], ["O", 0.7576, 0.7595, 0.8804], ["O", 0.0223, 0.2267, 0.9607], ["Zn", 0.1632, 0.5962, 0.6567], ["Zn", 0.8695, 0.0927, 0.784], ["B", 0.6485, 0.976, 0.916], ["O", 0.7793, 0.4296, 0.7255], ["O", 0.8094, 0.866, 0.6086], ["Zn", 0.8195, 0.9228, 0.5037], ["B", 0.5449, 0.4611, 0.8797], ["Zn", 0.1097, 0.1389, 0.8176], ["O", 0.8883, 0.8505, 0.436], ["O", 0.3163, 0.7602, 0.8832], ["Zn", 0.9156, 0.6674, 0.663], ["Zn", 0.2782, 0.8705, 0.8353], ["O", 0.5732, 0.7559, 0.6798], ["O", 0.2211, 0.956, 0.4977], ["Zn", 0.8982, 0.7637, 0.9153], ["O", 0.6358, 0.379, 0.8884], ["O", 0.4837, 0.2768, 0.9534], ["Zn", 0.0843, 0.5072, 0.7368], ["O", 0.6858, 0.8689, 0.4672], ["O", 0.3473, 0.2146, 0.6544], ["O", 0.3498, 0.8957, 0.6304], ["Zn", 0.2794, 0.6193, 0.5569], ["O", 0.7528, 0.5489, 0.9529], ["B", 0.9411, 0.1864, 0.9308], ["Zn", 0.1819, 0.6398, 0.9072], ["Zn", 0.6366, 0.3828, 0.6524], ["Zn", 0.5694, 0.0324, 0.7811], ["Zn", 0.9115, 0.64, 0.496], ["Zn", 0.272, 0.9503, 0.6779], ["Zn", 0.8926, 0.3932, 0.6769], ["B", 0.2242, 0.1883, 0.6481], ["O", 0.7807, 0.0615, 0.5351], ["Zn", 0.2795, 0.9447, 0.5778], ["O", 0.8866, 0.4905, 0.8676], ["O", 0.8127, 0.6493, 0.6118], ["O", 0.1603, 0.0044, 0.8512], ["O", 0.1711, 0.0963, 0.6711], ["Zn", 0.7553, 0.8287, 0.8224], ["O", 0.6256, 0.756, 0.5935], ["Zn", 0.8005, 0.476, 0.5776]]}, "definitions": "The barrier for holes is the channel's valence edge less the insulator's, and that for electrons is the insulator's conduction edge less the channel's. By our own rule, the glass's valence edge passes over one filled level for every 20 anions, which in oxides usually puts it 0.2 to 0.7 eV under the highest, and with nitrogen can put it further. Its conduction edge passes over up to as many empty levels that are spread over fewer than ten atoms.", "notes_on_the_results": {"why_null": "Most of this design's stacks have no gap, so charge can cross their interfaces and pin the line-up. The mean barriers are left null, as are those of each stack with no gap."}, "run_times": ["r²SCAN and HSE06 on the channel's crystal in our DFT code (8 atoms): 26 s on 16 vCPUs (Intel Xeon).", "melt, quench and vibrations of the glass with PET-MAD, 6 runs (147 atoms): 1,580 to 2,356 s each on 4 vCPUs (Intel Xeon).", "r²SCAN relaxation of the glass in our DFT code, 6 runs (147 atoms): 173 to 1,139 s each on 16 vCPUs (AMD EPYC, Intel Xeon).", "levels of the glass in our DFT code, once with HSE06 and twice with dielectric-dependent PBE0, 6 runs (147 atoms): 688 to 1,293 s each on 16 vCPUs (AMD EPYC, Intel Xeon).", "melt and quench of the insulator on the channel with PET-MAD, 10 runs (251 atoms): 679 to 1,970 s each on 16 vCPUs (AMD EPYC, Intel Xeon).", "r²SCAN relaxation of the stack in our DFT code, 10 runs (251 atoms): 156 to 364 s each on 16 vCPUs (AMD EPYC, Intel Xeon)."]}